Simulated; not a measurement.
{"material": "amorphous Hf₀.₉Sc₀.₁O₁.₉₅ on 4H-SiC", "family": "amorphous insulators on GaN and silicon carbide", "design": {"channel": "4H-SiC", "host": "Hf", "guest": "Sc", "share": 0.1, "nitrogen": 0}, "what": "one cell of amorphous Hf₀.₉Sc₀.₁O₁.₉₅", "formula": "Hf32Sc4O70", "method": "Quenched from the melt with the learned potential PET-MAD, which also gave the vibrations, and relaxed with its cell in r²SCAN (our DFT code). The gap with vibrations is from one snapshot, so its difference from the gap at rest is noisy. A gap is at Γ. It passes over one filled level for every 20 anions, and up to as many empty ones that are spread over fewer than ten atoms. The optical permittivity is from r²SCAN in VASP.", "check_against_measurements": {"summary": "Barriers for holes were compared with 18 photoemission values from three groups, mostly of simple oxides on GaN. A change of insulator within one group's values was 0.63 eV off, against 1.03 eV for predicting no change, but among the metal oxides alone it was hardly better than predicting no change. Barriers for electrons failed the same check (1.6 eV off, no better than no change), and oxynitrides, the interface's own dipole and the other properties are unchecked.", "properties": {"barrier for holes": {"bar": "missed, with an error in a change of 0.63 eV, where 0.5 was allowed and predicting no change gives 1.03", "least_change_taken_as_resolved": "0.65 eV"}}, "failed": {"barrier for electrons": "an error in a change of 1.63 eV, against a bar of 0.50 and 1.60 for predicting no change"}}, "known_limit": "Against 12 measured cases on GaN and SiC, ten of this method's conduction edges were within about 0.8 eV, as often high as low. MgO's was about 3 eV too low, and that of an oxide of Al and Ti 1.5 eV too high. So a change in the barrier for electrons between insulators was no better than predicting none.", "caveats": ["By our own rule, a cell is partly crystallised if its cations' strongest Bragg peak is over half a perfect crystal's. Glassy ones have 0.15 to 0.4 of it, and some lie between.", "The hybrid's gaps of these glasses can miss those of real films by about 2 eV either way. Silica's is 9.9 eV against a measured 8.9 (Afanas'ev and Stesmans, 2000), and MgO's barriers on GaN are 2.3 eV for holes and 0.1 for electrons, against a measured 1.2 and 2.8 (Supardan and colleagues, 2019)."], "quench_ps": 13.8, "partly_crystallised": false, "density_g_cm3": 8.14, "optical_permittivity_zz": 3.885, "gap_ev": {"r2scan": 4.437, "hse06": 5.516, "dielectric_dependent_pbe0": 6.347, "dielectric_dependent_pbe0_with_vibrations": 5.912}, "cations": {"Hf": {"anions_around": 6.188, "median_bond_angstrom": 2.097}, "Sc": {"anions_around": 6.0, "median_bond_angstrom": 2.133}}, "largest_force_left_ev_angstrom": 0.046, "structure_from_learned_potential": {"lattice_angstrom": [[11.265, 0.0, 0.0], [0.0, 11.265, 0.0], [0.0, 0.0, 11.265]], "sites_fractional": [["O", 0.1221, 0.2028, 0.2932], ["O", 0.9022, 0.5062, 0.603], ["O", 0.4229, 0.855, 0.0325], ["O", 0.1512, 0.8962, 0.6725], ["O", 0.1936, 0.0255, 0.1147], ["O", 0.6271, 0.7506, 0.4545], ["Sc", 0.7222, 0.083, 0.5367], ["Sc", 0.5426, 0.8417, 0.5934], ["Hf", 0.1183, 0.0748, 0.7235], ["O", 0.9696, 0.275, 0.5074], ["Hf", 0.0342, 0.89, 0.5224], ["O", 0.6354, 0.755, 0.0429], ["O", 0.0796, 0.8109, 0.2019], ["Hf", 0.4807, 0.2719, 0.5414], ["Hf", 0.8426, 0.0883, 0.862], ["O", 0.1043, 0.0697, 0.5285], ["Hf", 0.3712, 0.4564, 0.9334], ["O", 0.6237, 0.0292, 0.0951], ["O", 0.8022, 0.6639, 0.3178], ["O", 0.3257, 0.0377, 0.3163], ["Hf", 0.2346, 0.8952, 0.236], ["Hf", 0.7758, 0.8327, 0.4037], ["Hf", 0.7267, 0.6453, 0.1623], ["O", 0.3902, 0.8843, 0.5351], ["O", 0.6864, 0.2477, 0.1757], ["O", 0.9397, 0.9884, 0.0031], ["Hf", 0.9331, 0.8653, 0.1286], ["O", 0.3907, 0.4932, 0.7577], ["O", 0.5238, 0.8999, 0.7844], ["O", 0.9884, 0.4252, 0.0332], ["Hf", 0.0524, 0.6012, 0.9912], ["O", 0.5022, 0.2415, 0.7217], ["O", 0.1568, 0.0796, 0.8946], ["O", 0.1132, 0.5662, 0.1623], ["Sc", 0.746, 0.0531, 0.2376], ["O", 0.2901, 0.2884, 0.8945], ["Hf", 0.1016, 0.7493, 0.762], ["O", 0.3276, 0.1973, 0.4792], ["O", 0.4979, 0.2729, 0.3463], ["Hf", 0.8414, 0.5332, 0.7601], ["O", 0.8029, 0.1774, 0.3665], ["O", 0.2461, 0.3922, 0.2739], ["O", 0.9525, 0.7816, 0.4095], ["Hf", 0.1026, 0.3316, 0.8947], ["Hf", 0.8129, 0.8275, 0.7436], ["Hf", 0.6534, 0.3057, 0.8034], ["Hf", 0.2899, 0.1391, 0.9942], ["O", 0.4906, 0.6635, 0.6123], ["O", 0.6624, 0.4609, 0.7191], ["O", 0.7326, 0.8921, 0.6029], ["Hf", 0.4583, 0.69, 0.0903], ["O", 0.6552, 0.2536, 0.5185], ["Hf", 0.5742, 0.9087, 0.967], ["Hf", 0.0404, 0.3926, 0.6137], ["O", 0.3951, 0.203, 0.1333], ["O", 0.2034, 0.6486, 0.6755], ["O", 0.3729, 0.5952, 0.4146], ["O", 0.1418, 0.6238, 0.3828], ["O", 0.5467, 0.0538, 0.5876], ["O", 0.7454, 0.4809, 0.1143], ["O", 0.957, 0.7796, 0.6482], ["O", 0.671, 0.4761, 0.385], ["Hf", 0.5505, 0.593, 0.4289], ["Hf", 0.5604, 0.1975, 0.0584], ["O", 0.4859, 0.6055, 0.9299], ["O", 0.7174, 0.2025, 0.9536], ["O", 0.1538, 0.2564, 0.0656], ["O", 0.4739, 0.4421, 0.5351], ["O", 0.5307, 0.3412, 0.9471], ["O", 0.7971, 0.4021, 0.8796], ["Hf", 0.2697, 0.576, 0.2712], ["Sc", 0.5508, 0.5921, 0.7621], ["O", 0.9407, 0.6702, 0.8462], ["O", 0.7806, 0.8671, 0.2182], ["O", 0.2023, 0.4277, 0.5627], ["O", 0.9462, 0.0276, 0.2297], ["O", 0.3614, 0.5349, 0.105], ["O", 0.7188, 0.6817, 0.7576], ["Hf", 0.9821, 0.1462, 0.3976], ["O", 0.5583, 0.6395, 0.2375], ["O", 0.955, 0.2111, 0.9422], ["Hf", 0.9919, 0.6359, 0.2977], ["O", 0.2993, 0.0751, 0.6812], ["Hf", 0.2874, 0.0131, 0.4948], ["O", 0.8955, 0.995, 0.4762], ["O", 0.9102, 0.6832, 0.1026], ["O", 0.3246, 0.7444, 0.2143], ["O", 0.6775, 0.9871, 0.3827], ["O", 0.7486, 0.1655, 0.7284], ["Hf", 0.3232, 0.5474, 0.5957], ["Hf", 0.0328, 0.1198, 0.0933], ["Hf", 0.3182, 0.2255, 0.3008], ["Hf", 0.072, 0.3759, 0.2034], ["O", 0.7474, 0.9332, 0.8766], ["Hf", 0.8232, 0.3394, 0.0471], ["O", 0.4608, 0.0876, 0.9291], ["O", 0.9475, 0.0043, 0.7456], ["O", 0.143, 0.7396, 0.9335], ["O", 0.0113, 0.451, 0.792], ["O", 0.1906, 0.4908, 0.9349], ["O", 0.9637, 0.4611, 0.3077], ["Hf", 0.4609, 0.064, 0.7404], ["O", 0.0892, 0.2512, 0.7277], ["Hf", 0.6753, 0.3106, 0.3497], ["O", 0.9325, 0.2535, 0.1709], ["O", 0.1752, 0.8926, 0.4066]]}, "structure_after_r2scan": {"lattice_angstrom": [[11.322, 0.289, 0.146], [0.289, 11.344, -0.149], [0.146, -0.149, 11.147]], "sites_fractional": [["O", 0.1257, 0.21, 0.3024], ["O", 0.9007, 0.5074, 0.6116], ["O", 0.4259, 0.8573, 0.0335], ["O", 0.1535, 0.8992, 0.6801], ["O", 0.1953, 0.0189, 0.109], ["O", 0.6221, 0.7517, 0.446], ["Sc", 0.7248, 0.0805, 0.5389], ["Sc", 0.5429, 0.8403, 0.5906], ["Hf", 0.1259, 0.0834, 0.7225], ["O", 0.9721, 0.281, 0.5152], ["Hf", 0.0324, 0.8997, 0.5294], ["O", 0.6376, 0.7536, 0.0369], ["O", 0.0807, 0.8075, 0.2102], ["Hf", 0.4726, 0.2781, 0.5444], ["Hf", 0.8453, 0.0832, 0.8605], ["O", 0.1106, 0.0743, 0.5319], ["Hf", 0.3714, 0.4541, 0.9296], ["O", 0.6306, 0.0305, 0.0974], ["O", 0.8041, 0.6627, 0.3179], ["O", 0.3214, 0.0361, 0.3122], ["Hf", 0.2318, 0.8935, 0.2358], ["Hf", 0.7745, 0.8266, 0.4027], ["Hf", 0.7328, 0.6521, 0.1583], ["O", 0.3947, 0.88, 0.5217], ["O", 0.6856, 0.2604, 0.1726], ["O", 0.9409, 0.9903, 0.9942], ["Hf", 0.9558, 0.8509, 0.1042], ["O", 0.3819, 0.4955, 0.7532], ["O", 0.5319, 0.8989, 0.7846], ["O", 0.9867, 0.4215, 0.0385], ["Hf", 0.0366, 0.5856, 0.9793], ["O", 0.4999, 0.2408, 0.7221], ["O", 0.1558, 0.0961, 0.8982], ["O", 0.1117, 0.5616, 0.1589], ["Sc", 0.7627, 0.0429, 0.2323], ["O", 0.296, 0.2845, 0.9008], ["Hf", 0.0918, 0.7668, 0.7735], ["O", 0.3287, 0.1953, 0.4848], ["O", 0.4941, 0.2735, 0.3483], ["Hf", 0.8278, 0.5265, 0.7669], ["O", 0.8046, 0.1789, 0.3624], ["O", 0.2474, 0.3923, 0.2722], ["O", 0.9499, 0.7847, 0.4232], ["Hf", 0.1077, 0.3265, 0.9006], ["Hf", 0.8003, 0.8081, 0.7443], ["Hf", 0.6517, 0.2998, 0.8038], ["Hf", 0.295, 0.1362, 0.9995], ["O", 0.482, 0.6656, 0.6052], ["O", 0.6592, 0.4512, 0.7188], ["O", 0.7393, 0.8787, 0.5938], ["Hf", 0.4621, 0.6889, 0.086], ["O", 0.6463, 0.2477, 0.5208], ["Hf", 0.5759, 0.9101, 0.9687], ["Hf", 0.0442, 0.3976, 0.6186], ["O", 0.3948, 0.1985, 0.1371], ["O", 0.1965, 0.6526, 0.6976], ["O", 0.3703, 0.5919, 0.4068], ["O", 0.1432, 0.6286, 0.385], ["O", 0.5521, 0.0412, 0.5871], ["O", 0.7518, 0.4894, 0.1043], ["O", 0.9598, 0.7931, 0.6589], ["O", 0.6676, 0.4735, 0.3851], ["Hf", 0.5455, 0.5978, 0.422], ["Hf", 0.5631, 0.1981, 0.0636], ["O", 0.4837, 0.6025, 0.9231], ["O", 0.7178, 0.1989, 0.953], ["O", 0.1542, 0.253, 0.07], ["O", 0.4683, 0.4461, 0.5372], ["O", 0.5286, 0.3378, 0.9488], ["O", 0.7947, 0.3896, 0.8767], ["Hf", 0.2673, 0.5734, 0.2635], ["Sc", 0.5405, 0.5853, 0.7506], ["O", 0.9148, 0.6726, 0.8426], ["O", 0.8025, 0.8612, 0.2071], ["O", 0.2007, 0.4373, 0.5599], ["O", 0.9564, 0.0267, 0.2214], ["O", 0.3671, 0.5341, 0.1004], ["O", 0.7022, 0.6723, 0.7477], ["Hf", 0.9818, 0.1537, 0.399], ["O", 0.5615, 0.6418, 0.2323], ["O", 0.9523, 0.2122, 0.9408], ["Hf", 0.9946, 0.64, 0.3012], ["O", 0.3076, 0.0678, 0.6834], ["Hf", 0.2905, 0.0121, 0.4912], ["O", 0.9017, 0.0124, 0.4835], ["O", 0.9133, 0.6741, 0.1019], ["O", 0.3233, 0.7413, 0.2095], ["O", 0.6887, 0.9861, 0.3782], ["O", 0.7412, 0.1524, 0.7256], ["Hf", 0.3153, 0.5564, 0.5909], ["Hf", 0.0341, 0.1167, 0.086], ["Hf", 0.3155, 0.2253, 0.3066], ["Hf", 0.0729, 0.376, 0.2083], ["O", 0.7529, 0.9291, 0.8724], ["Hf", 0.8234, 0.335, 0.0484], ["O", 0.4696, 0.0864, 0.932], ["O", 0.9599, 0.0281, 0.7349], ["O", 0.0869, 0.7591, 0.9573], ["O", 0.0089, 0.4603, 0.81], ["O", 0.1905, 0.488, 0.9361], ["O", 0.9713, 0.4683, 0.3206], ["Hf", 0.4679, 0.0658, 0.7409], ["O", 0.1022, 0.2622, 0.7275], ["Hf", 0.6696, 0.3076, 0.3531], ["O", 0.9357, 0.2552, 0.1748], ["O", 0.1752, 0.894, 0.4093]]}, "run_times": ["r²SCAN and HSE06 on the channel's crystal in our DFT code (8 atoms): 8 s on 16 vCPUs (Intel Xeon).", "melt, quench and vibrations of the glass with PET-MAD, 6 runs (106 atoms): 2,211 to 2,326 s each on 4 vCPUs (AMD EPYC).", "r²SCAN relaxation of the glass in our DFT code, 6 runs (106 atoms): 157 to 809 s each on 16 vCPUs (AMD EPYC, Intel Xeon).", "levels of the glass in our DFT code, once with HSE06 and twice with dielectric-dependent PBE0, 6 runs (106 atoms): 526 to 819 s each on 16 vCPUs (AMD EPYC, Intel Xeon).", "melt and quench of the insulator on the channel with PET-MAD, 10 runs (286 atoms): 603 to 2,320 s each on 16 vCPUs (AMD EPYC, Intel Xeon).", "r²SCAN relaxation of the stack in our DFT code, 10 runs (382 atoms): 383 to 850 s each on 16 vCPUs (AMD EPYC, Intel Xeon)."]}